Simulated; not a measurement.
{"material": "amorphous Si₃₅B₃₄Al₃₁ oxynitride with 33% N", "family": "silicate glasses and oxynitrides", "design": {"base": "Si", "second": "Al", "second_percent": 31, "third": "B", "third_percent": 34, "fourth": null, "fourth_percent": 0, "nitrogen": 33}, "nominal_atomic_percent": {"Al": 12.72, "B": 13.95, "N": 19.46, "O": 39.52, "Si": 14.36}, "method": "One cell of this glass, which learned potentials quenched from the melt and DFT then relaxed. One cell's values scatter about the glass's. Springs kept the hot anions from pairing. So fast a quench leaves more disorder than a real glass has, and the composition may really crystallise or unmix. VASP then calculated the cells in r²SCAN+rVV10 at one k-point, without spin. A cell counts as relaxed if no force is over 0.15 eV/Å. A learned potential proposes how the ions follow a strain or a field, and directions in which it slides are pinned. That can leave one cell's modulus a fifth too high. The moduli are Voigt's averages, an upper bound. Neighbours are counted within 1.32 times the cation's usual distance to its three nearest anions, and their means are over the cations. The mean bond length averages each kind of bond's median. The formation energy is from the elements' crystals and molecules, whose runs had their own cutoff and k-meshes, with no correction. The electrons' responses are plain r²SCAN's. The spectrum is of independent electrons on a finer mesh, with the empty bands raised by HSE06's shift. Tauc's line is fitted where α is 30,000 to 200,000 per cm, and no gap is given where it ends well below the cells' lowest transitions. The index is at 633 nm, from ε∞ in a finite field, with that spectrum's dispersion.", "check_against_measurements": {"summary": "Against measurements on dense films and bulk glasses of oxides and oxynitrides, this method's mean error, and its root-mean-square error in a change, were: density 1% low and 5% (45 cases); Young's modulus 18% low and 21% (29 cases); index 1% high and 3% (34 cases); dielectric constant κ 3% low and 37% (76 cases); Tauc gap 13% low and 23% (31 cases, and 1 with no value). Over amorphous materials of all sorts, they were 1% high and 2% for 50 bond lengths, and 1% high and 13% for 53 coordination numbers. No formation energy or thermal conductivity was compared.", "properties": {"density": {"bar": "met", "least_change_taken_as_resolved": "12%"}, "Young's modulus": {"bar": "missed, with an error in a change of 21% (23% among films), against a bar of 11% and 64% for predicting no change", "least_change_taken_as_resolved": "26%"}, "refractive index": {"bar": "missed, with an error in a change of 4.1% among films, against a bar of 3.5% and 19% for predicting no change", "least_change_taken_as_resolved": "7%"}, "dielectric constant κ": {"bar": "missed, with an error in a change of 37% (45% among films), against a bar of 15% and 90% for predicting no change", "least_change_taken_as_resolved": "45%"}, "Tauc gap": {"bar": "missed, with an error in a change of 23%, against a bar of 9% and 39% for predicting no change", "least_change_taken_as_resolved": "26%"}, "mean bond length": {"bar": "missed, with an error in a change of 2.7% among films, against a bar of 2% and 22% for predicting no change", "least_change_taken_as_resolved": "4%"}, "mean coordination number": {"bar": "missed, with an error in a change of 13% (15% among films), against a bar of 10% and 69% for predicting no change", "least_change_taken_as_resolved": "17%"}}}, "caution": "Some of these results are doubtful; see the notes after them.", "atoms_in_the_cell": {"Al": 12, "B": 14, "N": 20, "O": 39, "Si": 15}, "density_g_per_cm3": 2.866, "youngs_modulus_gpa": 164.992, "mean_coordination": 3.951, "mean_bond_length_angstrom": 1.678, "formation_energy_ev_per_atom": -2.219, "static_dielectric_constant": 7.374, "refractive_index": 1.77, "tauc_gap_ev": 5.341, "bulk_modulus_gpa": 112.253, "shear_modulus_gpa": 65.732, "electronic_dielectric_constant": 3.074, "hse06_gap_between_levels_at_gamma_ev": 5.317, "failures": [], "structure_from_the_learned_potential": {"cubic_cell_side_angstrom": 10.161, "positions_angstrom": {"Al": [[1.9, 5.679, 6.342], [2.426, 9.908, 5.952], [4.024, 3.938, 0.976], [6.377, 5.063, 1.568], [7.453, 1.037, 8.559], [8.854, 3.751, 10.118], [4.089, 5.054, 8.734], [1.406, 3.309, 10.094], [7.977, 6.736, 0.12], [0.473, 1.527, 1.918], [8.306, 1.572, 5.921], [2.8, 2.967, 6.904]], "B": [[0.619, 6.93, 8.275], [0.233, 7.981, 0.42], [3.645, 1.766, 5.029], [7.55, 7.241, 3.247], [3.327, 7.842, 7.709], [6.095, 2.93, 9.424], [8.427, 7.48, 7.955], [7.492, 3.463, 7.529], [1.38, 9.229, 2.306], [8.794, 9.682, 0.695], [5.967, 2.196, 6.192], [1.001, 8.171, 4.734], [5.692, 10.159, 2.531], [1.257, 2.594, 5.004]], "N": [[4.631, 7.167, 8.234], [1.191, 3.703, 6.111], [8.146, 8.356, 3.526], [8.661, 3.36, 6.679], [9.756, 7.968, 7.822], [6.89, 0.713, 2.789], [7.542, 3.071, 8.952], [5.294, 4.096, 9.832], [0.682, 2.517, 3.721], [4.636, 0.517, 1.663], [2.676, 4.804, 10.045], [0.793, 9.194, 5.701], [8.998, 8.239, 0.563], [2.31, 1.646, 5.588], [6.144, 3.49, 6.942], [0.802, 6.902, 9.773], [1.385, 6.802, 4.921], [3.643, 4.696, 6.952], [5.787, 1.539, 9.408], [10.113, 3.27, 1.295]], "O": [[8.289, 3.192, 3.229], [5.468, 8.914, 3.073], [3.534, 7.317, 0.408], [2.951, 2.615, 1.425], [0.41, 5.647, 7.448], [3.409, 9.039, 7.176], [5.544, 9.117, 9.902], [8.877, 0.676, 4.554], [8.187, 6.312, 8.612], [4.511, 1.955, 6.088], [1.928, 0.418, 2.417], [9.319, 0.187, 1.948], [9.0, 0.484, 7.281], [0.064, 3.683, 8.896], [6.767, 1.165, 6.841], [10.074, 5.169, 3.404], [2.44, 2.405, 8.555], [1.25, 0.051, 7.977], [8.276, 0.313, 9.949], [4.546, 5.241, 2.089], [6.966, 6.139, 2.955], [2.625, 4.822, 3.824], [4.17, 6.941, 4.097], [2.178, 7.043, 7.68], [6.044, 3.323, 2.176], [3.435, 9.48, 4.57], [1.184, 8.839, 1.017], [1.033, 1.405, 0.127], [6.636, 2.269, 4.858], [1.761, 6.363, 2.024], [6.153, 6.04, 6.418], [7.291, 8.203, 7.558], [3.312, 0.173, 9.602], [5.054, 4.515, 4.617], [6.187, 6.762, 0.438], [3.96, 1.878, 3.731], [0.981, 8.551, 3.361], [8.041, 5.087, 0.797], [5.537, 8.449, 5.737]], "Si": [[5.934, 7.52, 6.986], [4.136, 5.408, 3.652], [1.996, 0.898, 9.098], [2.187, 6.343, 0.466], [4.831, 0.405, 10.135], [1.367, 5.868, 3.513], [6.869, 2.417, 3.234], [10.088, 4.03, 7.246], [5.262, 4.707, 6.217], [9.803, 3.647, 2.959], [10.153, 9.48, 7.144], [8.288, 9.989, 3.352], [4.644, 8.459, 4.386], [4.981, 7.618, 9.914], [3.352, 1.312, 2.339]]}}, "structure_relaxed_by_dft": {"cubic_cell_side_angstrom": 10.142, "positions_angstrom": {"Al": [[1.897, 5.659, 6.33], [2.413, 9.896, 5.946], [4.031, 3.923, 0.987], [6.362, 5.07, 1.573], [7.436, 1.04, 8.56], [8.844, 3.742, 10.094], [4.085, 5.037, 8.72], [1.412, 3.295, 10.072], [7.96, 6.712, 0.113], [0.475, 1.53, 1.914], [8.269, 1.559, 5.913], [2.807, 2.955, 6.88]], "B": [[0.632, 6.918, 8.259], [0.223, 7.957, 0.423], [3.635, 1.748, 5.015], [7.555, 7.231, 3.262], [3.325, 7.84, 7.697], [6.082, 2.937, 9.408], [8.418, 7.462, 7.932], [7.483, 3.457, 7.518], [1.371, 9.213, 2.297], [8.771, 9.65, 0.699], [5.944, 2.193, 6.196], [0.991, 8.152, 4.727], [5.687, 10.125, 2.517], [1.247, 2.594, 4.981]], "N": [[4.632, 7.165, 8.209], [1.19, 3.699, 6.087], [8.172, 8.335, 3.561], [8.645, 3.338, 6.662], [9.746, 7.945, 7.8], [6.88, 0.703, 2.781], [7.533, 3.063, 8.939], [5.287, 4.099, 9.814], [0.678, 2.524, 3.696], [4.627, 0.502, 1.662], [2.67, 4.787, 10.028], [0.781, 9.183, 5.68], [8.968, 8.21, 0.574], [2.299, 1.644, 5.563], [6.132, 3.493, 6.937], [0.802, 6.888, 9.755], [1.382, 6.785, 4.917], [3.635, 4.697, 6.927], [5.763, 1.549, 9.391], [10.098, 3.275, 1.287]], "O": [[8.257, 3.193, 3.211], [5.463, 8.875, 3.057], [3.527, 7.307, 0.395], [2.945, 2.607, 1.42], [0.42, 5.629, 7.436], [3.4, 9.04, 7.165], [5.547, 9.1, 9.884], [8.867, 0.684, 4.556], [8.165, 6.287, 8.582], [4.491, 1.952, 6.091], [1.923, 0.423, 2.416], [9.309, 0.184, 1.957], [8.975, 0.485, 7.275], [0.067, 3.668, 8.873], [6.741, 1.161, 6.847], [10.037, 5.174, 3.391], [2.436, 2.402, 8.537], [1.246, 0.053, 7.95], [8.258, 0.309, 9.936], [4.532, 5.252, 2.085], [6.951, 6.141, 2.956], [2.614, 4.803, 3.817], [4.154, 6.924, 4.125], [2.18, 7.03, 7.67], [6.005, 3.32, 2.167], [3.429, 9.476, 4.562], [1.172, 8.827, 1.01], [1.028, 1.398, 0.128], [6.619, 2.252, 4.851], [1.762, 6.35, 2.022], [6.144, 6.046, 6.385], [7.286, 8.199, 7.543], [3.301, 0.162, 9.586], [5.053, 4.498, 4.602], [6.175, 6.742, 0.44], [3.959, 1.889, 3.722], [0.995, 8.521, 3.349], [8.022, 5.069, 0.797], [5.538, 8.457, 5.719]], "Si": [[5.928, 7.524, 6.967], [4.123, 5.397, 3.65], [1.988, 0.892, 9.081], [2.186, 6.327, 0.463], [4.822, 0.403, 10.114], [1.358, 5.858, 3.506], [6.842, 2.407, 3.223], [10.071, 4.019, 7.224], [5.261, 4.704, 6.201], [9.772, 3.649, 2.945], [10.123, 9.46, 7.123], [8.283, 9.967, 3.357], [4.635, 8.447, 4.374], [4.977, 7.603, 9.889], [3.349, 1.303, 2.337]]}}, "notes_on_the_results": {"known_limit": "Over the 6 cells of amorphous Si₃₅B₃₄Al₃₁ oxynitride with 33% N, 7 of the 83 B atoms have only two neighbours. The learned potential's fast quench often leaves such atoms, so boron's coordination here, and the properties that depend on it, needn't be a real glass's."}, "run_times": ["melt and quench on the learned potential PET-MAD-S 1.6 (with VASP's single points, to correct its pressure), 6 runs (95 to 100 atoms): 10,818 to 11,290 s each on 4 vCPUs (AMD EPYC).", "r²SCAN+rVV10 relaxation in VASP, 6 runs (95 to 100 atoms): 221 to 497 s each on 16 vCPUs (AMD EPYC).", "r²SCAN response to a field in VASP, 4 runs (95 to 100 atoms): 501 to 1,860 s each on 16 vCPUs (AMD EPYC, Intel Xeon).", "r²SCAN+rVV10 force constants in VASP, 4 runs (95 to 100 atoms): 443 to 1,214 s each on 16 vCPUs (AMD EPYC).", "r²SCAN+rVV10 elastic constants in VASP, 6 runs (95 to 100 atoms): 555 to 897 s each on 16 vCPUs (AMD EPYC, Intel Xeon).", "HSE06 levels in VASP, 4 runs (95 to 100 atoms): 84 to 126 s each on 16 vCPUs (AMD EPYC, Intel Xeon).", "r²SCAN optical spectrum in VASP, 4 runs (95 to 100 atoms): 283 to 681 s each on 16 vCPUs (AMD EPYC, Intel Xeon)."]}